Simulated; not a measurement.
{"formula": "Rb7NaSi8", "space_group": "Pa-3", "property": "refractive index and optical absorption", "method": {"name": "r²SCAN by independent particles, moved to HSE06's gap, without excitons, local fields, phonons or spin–orbit coupling", "program": "dft", "known_error": "In our tests on 54 crystals with direct gaps over 1.2 eV, it missed the refractive index measured below the gap by 3% on average, while Abbe numbers were about a quarter too high, and absorption near the edge was often only half the measured."}, "notes": ["The onsets share the error of HSE06's gap. In our tests on 150 semiconductors to which it gave 1 to 4 eV, HSE06 missed the measured gap by 0.3 eV on average, and was up to about 1 eV too narrow in ionic ones.", "Coordinates of k are in the reciprocal axes of the conventional cell.", "The remaining notes are on the crystal's structure and ground state.", "The gap in r²SCAN is typically 20 to 30% too narrow, by our tests."], "caution": "Some of these results are doubtful; see the notes after them.", "values": {"refractive_index_at_long_wavelengths": 2.52, "electronic_permittivity": 6.34, "refractive_index_at_589_nm": 3.03, "abbe_number": null, "onset_of_direct_absorption_at_1_per_μm_eV": 2.34, "onset_above_band_gap_eV": 0.03, "onset_of_direct_absorption_at_10_per_μm_eV": 2.38, "direct_absorption_at_589_nm_per_μm": 0, "efficiency_of_an_ideal_solar_cell_0.5_μm_thick_by_direct_absorption_percent": 15.3}, "structure": {"cell": {"a": 13.074}, "sites": [["Rb", "4a", 0, 0, 0], ["Rb", "24d", 0.042, 0.2254, 0.3132], ["Na", "4b", 0.5, 0.5, 0.5], ["Si", "8c", 0.3017, 0.3017, 0.3017], ["Si", "24d", 0.0616, 0.7013, 0.9231]], "relaxed_in": "r²SCAN", "starting_structure": "a calculated one from the Materials Project"}, "ground_state": {"method": "r²SCAN", "program": "dft", "energy_above_hull_meV_per_atom": 0, "magnetic_order": "none"}, "notes_on_the_results": {"notes": ["Every transition is moved up by 0.24 eV, which makes the least direct gap 2.34 eV, as in HSE06. The band gap in HSE06 is 2.31 eV, and without phonons nothing is absorbed between the two.", "The transition across r²SCAN's least direct gap, at a point near k = (0.33, 0.33, 0.33), is weak: its Kane energy 2|p|²/m is 0.43 eV, as a mean over polarisations. That is summed over the 5 transitions within about 0.03 eV of the lowest. The first transition at that point whose mean Kane energy is 1 eV or more lies 0.10 eV higher. But absorption is strong just above that gap, so the transition across the least direct gap doesn't describe the edge.", "Up to 9 eV, the mean ε₂, smoothed by 0.1 eV, has peaks of 11 at 3.3 eV and 13 at 4.1 eV.", "The index rises by 0.4732 from 656 to 486 nm, for an Abbe number of 4.3, which doesn't count, since the crystal absorbs at or near those wavelengths.", "Sunlight (AM1.5G) offers 8.8 mA/cm² above the band gap of 2.31 eV, of which a film 500 nm thick on a mirror, with no reflection at its front, absorbs 8.3. With only the radiative loss of a perfect absorber with that gap, a film's efficiency would be 15.3%."]}, "run_times": {"this_property": ["HSE06 single point with band energies (64 atoms, 4 k-points, bands at 3 k-points): 70 s on 32 vCPUs (Intel Xeon).", "r²SCAN single point with independent-particle optics (64 atoms, 3×3×3 k-mesh, 586 bands, k·p interpolation between the k-points): 81 s on 16 vCPUs (AMD EPYC).", "r²SCAN single point with independent-particle optics (64 atoms, 3×3×3 k-mesh, 1 k-point for the optics, 127 empty bands): 50 s on 16 vCPUs (AMD EPYC).", "Together these used 72 vCPU-minutes."]}}